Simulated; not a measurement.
{"formula": "NaSeO2Br", "space_group": "P2_1/m", "property": "orbital make-up of the electronic states", "method": {"name": "r²SCAN, with Löwdin's projections of the states", "program": "our DFT code", "known_error": "In our tests on 61 crystals, our DFT code and VASP agreed within 0.05 eV on a centre and 1 point on a share nine times in ten, but another choice of orbitals often changes a share by 10 to 60% of itself, and typically moves a centre by 0.1 eV, or by 0.3 for an early metal's d and 0.7 for a metal's p."}, "notes": ["Our DFT code projects the states on free atoms' orbitals, made orthogonal by Löwdin's method, and our own script averages over energy, so counts and shares are approximate.", "A shell's centre is the mean energy of the middle 80% of its filled states, over all its element's atoms, and its marks are the means around their 10% and 90% points. Its count includes its share of the bonds, so a formally empty shell has one too.", "What a shell has below the lowest energy that is counted, as in the 2s bands of N, O and F, is left out, so its count can be short.", "Energies are from the valence-band top, and states are counted down to −12 eV. A shell may have gaps between its marks, so its centre is a mean and needn't be a level. Weight in a distant band can pull a mark far out, and the centre too.", "The shares of the highest filled and the lowest empty state are means over any states that are degenerate with them. Those within 0.3 eV can differ, since a flatter band nearby can outweigh that state.", "The rest of the states lies in shells that aren't named, such as most elements' outer s, or in no orbital, as between the atoms. Most metals' empty p shells aren't projected on, so their neighbours' counts and shares take in part of that weight.", "These states are calculated without spin–orbit coupling, which would split Br 4p and Se 4p.", "The remaining notes are on the crystal's structure and ground state.", "The gap in r²SCAN is typically 20 to 30% too narrow, by our tests."], "structure": {"cell": {"a": 6.345, "b": 4.009, "c": 7.371, "beta": 103.49}, "sites": [["Na", "2e", 0.2154, 0.25, 0.457], ["Se", "2e", 0.1266, 0.25, 0.8972], ["Br", "2e", 0.5621, 0.25, 0.2683], ["O", "2e", 0.9317, 0.25, 0.0471], ["O", "2e", 0.9717, 0.25, 0.6863]], "relaxed_in": "r²SCAN", "starting_structure": "a calculated one from the Alexandria database"}, "values": {"filled_shells": {"Se 4p": {"electrons_per_atom": 2.1, "centre_eV": -5.62, "lower_mark_eV": -7.9, "upper_mark_eV": -2.6}, "Br 4p": {"electrons_per_atom": 5.7, "centre_eV": -0.77, "lower_mark_eV": -1.7, "upper_mark_eV": -0.3}, "O 2p": {"electrons_per_atom": 4.7, "centre_eV": -3.66, "lower_mark_eV": -6.9, "upper_mark_eV": -1.8}}, "shares_within_0.3_eV_of_the_valence_band_top_percent": {"Br 4p": 96, "O 2p": 3, "Se 4p": 1, "the rest": 1}, "shares_within_0.3_eV_of_the_conduction_band_bottom_percent": {"Se 4p": 61, "O 2p": 19, "Br 4p": 5, "the rest": 15}, "shares_of_the_highest_filled_state_percent": {"Br 4p": 98, "O 2p": 2}, "shares_of_the_lowest_empty_state_percent": {"Se 4p": 62, "O 2p": 16, "Br 4p": 3, "the rest": 18}}, "ground_state": {"method": "r²SCAN", "program": "our DFT code", "energy_above_hull_meV_per_atom": 53, "magnetic_order": "none"}, "run_times": {"this_property": ["Our DFT code, r²SCAN single point with density of states (10 atoms, 96 k-points, 1,008-point k-mesh for the density of states): 10 s on 16 vCPUs (AMD EPYC)."]}}